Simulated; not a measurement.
{"property": "adsorption energy", "adsorbate": "HfI4", "adsorbate_name": "hafnium tetraiodide", "adsorbate_formula": "HfI4", "surface": "bare Mo(110)", "series": ["Adsorption of compounds of Hf on bare Mo(110), changing the ligands", "Adsorption of the compounds MI4 on bare Mo(110), changing the central atom M", "Adsorption of HfI4 on the close-packed faces of bare metals, changing the metal", "Adsorption of HfI4 on the metals, nitrides and oxides that meet in selective deposition, changing the surface"], "definition": "The energy of the slab with one adsorbate, less those of the relaxed clean slab and the free adsorbate, so that a negative one means binding. It has no zero-point, thermal or spin–orbit term.", "method": "Plane-wave PAW DFT, with a dipole correction and Gaussian smearing of 0.2 eV, extrapolated to none. r²SCAN+rVV10 relaxed the slabs at a cutoff of 570 eV with a Γ-centred 3×3 mesh. rev-vdW-DF2 and vdW-DF2 each relaxed the lowest structure and its references again, with no search of its own (so a looser form may be lower in it) and with the slab scaled to its own lattice, at 510 eV (570 for vdW-DF2). The free adsorbate is in a box, at Γ with 0.01 eV of smearing. The DFT code's cutoffs are the middle of a smooth edge, and its single points have its search for lower electronic states. The slab's runs have no spin.", "slab": "The slab was cut from the bulk crystal, with 4 atomic layers. The lowest 2 are held at the bulk's places. Its cell has 64 Mo, and one adsorbate on one side, which is 0.89 per nm².", "search": "The learned potential PET-MAD with D3 and another learned potential proposed poses from 208 starts and 48 further moves. DFT took a few steps in 9 trials, and went on to relax 4. The search was for the whole molecule, and didn't look for its reactions, whose products may lie much lower. Starts were put in contact, so a barrier may lie between the gas and a structure here.", "known_errors": "Against 16 measured energies of NH₃ and small organic molecules on Cu, Ag, Au and Pt, r²SCAN+rVV10 failed our check. It missed them by 0.22 eV on average (31% of their mean), always binding too strongly, and changes between like cases by 0.22 eV (42%). The other methods' errors in the energies were 11% in rev-vdW-DF2, 34% in vdW-DF2 and 55% in RPBE (4 cases). None of those adsorbates had Hf. Against the RPA on its own structures, on Cu, Ru, Mo and TiN, r²SCAN+rVV10 bound molecules more strongly by 0.42 eV on average (44%, in 38 cases), and atoms and radicals by 0.45 eV (12%, in 17). rev-vdW-DF2 did so by 21% and 13%. In 70 random cases, two searches that were at least as thorough as this one differed by over 0.05 eV in five (by up to 1.2 eV, or about 50%), and in a sixth only one of them found a minimum with the molecule whole. So a lower structure is missed in a few per cent or more. In 25 cases, 1.3 to 2 times the area moved the energy by 0.02 eV on average (1%), and 0.19 at most. On ten metallic faces two more held layers moved CO's and O's energies by 0.06 eV on average (2%), and by 0.13 at most.", "doubts": ["Some of these results are doubtful; see the notes after them."], "adsorption_energy_eV": {"r²SCAN+rVV10": -5.7, "rev-vdW-DF2": -5.23, "vdW-DF2": -3.03}, "agreement": "The 3 functionals agree on the sign. They span 2.67 eV, or 47% of r²SCAN+rVV10's value.", "in_r²SCAN+rVV10": {"geometry": {"about": "A bond here is a distance within 0.4 Å of the sum of two covalent radii, or 0.3 Å with H.", "binding": "Its Hf is bonded to 4 Mo of the surface; 3 of its I are each bonded to 3 Mo of the surface; 1 of its I is bonded to 1 Mo of the surface.", "bonds_to_the_surface": {"adsorbate Hf (which had bonds to 4 I) to surface Mo": {"ang": [2.73, 2.73, 2.93, 3.15], "bond_index_ICOBI": [0.72, 0.72, 0.46, 0.36]}, "adsorbate I (which had bonds to 1 Hf) to surface Mo": {"ang": [2.81, 2.87, 2.88, 2.88, 2.92, 2.92, 3.0, 3.0, 3.06, 3.06], "bond_index_ICOBI": [0.3, 0.34, 0.25, 0.25, 0.27, 0.27, 0.2, 0.2, 0.21, 0.21]}}, "height_of_its_lowest_Hf_over_the_outermost_Mo_ang": 2.17, "its_most_changed_bonds_free_and_adsorbed_ang": {"Hf–I": [[2.661, 3.163], [2.661, 3.073], [2.661, 3.073], [2.661, 2.863]]}, "largest_move_in_the_slab_but_for_H_ang": {"Mo": 0.18}, "shortest_distance_to_its_periodic_images_ang": 6.49}, "parts_of_the_energy_eV": {"straining_the_slab": 0.3, "straining_the_adsorbate": 3.9, "between_its_periodic_images_without_the_slab": -0.03, "joining_the_two_in_those_shapes": -9.87}, "rVV10's_term_within_the_whole_eV": -1.21, "bader_charges_e": {"net_on_the_adsorbate's_atoms": -0.82, "at_its_closest_bonds_before_and_after": {"adsorbate Hf (which had bonds to 4 I)": [2.0, 1.32], "adsorbate I (which had bonds to 1 Hf)": [-0.5, -0.54], "surface Mo": [-0.07, -0.07]}}, "dipole_of_the_free_adsorbate_debye": 0.01, "work_function_clean_and_covered_eV": [4.74, 3.83], "d_band_centre_of_the_clean_site_from_the_fermi_level_eV": {"Mo": -0.22}, "vibrations": {"about": "Harmonic and unscaled. The slab is fixed but for atoms bonded to the adsorbate (unless 6.5 or more times as heavy as their partner), so some modes are partly the slab's. The zero-point change is with all of it fixed. The adsorbed list has only modes with over 12% of their kinetic energy on the adsorbate, so it may lack the Hf–Mo and I–Mo stretching against the surface, in which mostly the slab's lighter atom moves. Modes against the surface are rough, and those under 100 cm⁻¹ aren't listed.", "free_per_cm": [218, 217, 217, 166], "adsorbed_per_cm": [221, 135, 109, 101], "change_of_zero_point_energy_on_adsorption_eV": 0.01}, "other_relaxed_structures": [{"binding": "Its Hf is bonded to 4 Mo of the surface; 2 of its I are each bonded to 1 Mo of the surface; 2 of its I are each bonded to 3 Mo of the surface.", "closest_bonds": ["adsorbate Hf (which had bonds to 4 I) to surface Mo, 2.72 Å", "adsorbate Hf (which had bonds to 4 I) to surface Mo, 2.73 Å"], "energy_from_the_same_zero_eV": -5.67}, {"binding": "Its Hf is bonded to 4 Mo of the surface; 2 of its I are each bonded to 3 Mo of the surface; 2 of its I are each bonded to 2 Mo of the surface.", "closest_bonds": ["adsorbate Hf (which had bonds to 4 I) to surface Mo, 2.65 Å", "adsorbate Hf (which had bonds to 4 I) to surface Mo, 2.65 Å"], "energy_from_the_same_zero_eV": -5.56}, {"binding": "It is split into HfI2 (bonded to the surface's Mo) and 2 × I (bonded to the surface's Mo). Within the adsorbate 2 Hf–I bonds opened.", "energy_from_the_same_zero_eV": -5.29}], "structure": {"about": "In Å, from the slab's nearest atom, with z along the outward normal.", "cell_ang": [[10.891, 0.0, 0.0], [-3.63, 10.268, 0.0], [0.0, 0.0, 28.0]], "adsorbate": ["Hf 1.15 1.15 2.19", "I -1.09 2.73 3.01", "I -0.32 -1.54 2.42", "I 3.20 3.43 2.42", "I 3.72 -0.67 2.49"], "nearest_atoms_of_the_slab": ["Mo 0.00 0.00 0.00", "Mo 1.85 2.61 0.00", "Mo 2.71 0.05 -0.03", "Mo -0.82 2.54 0.16", "Mo 0.97 -2.60 0.02", "Mo 4.62 2.56 0.02", "Mo 3.64 5.15 0.00", "Mo -1.80 -2.53 0.00", "Mo 5.47 -0.01 0.06", "Mo 3.68 -2.54 0.06", "Mo -2.76 0.04 0.00", "Mo 0.88 5.20 0.00"]}}, "as_the_other_functionals_relaxed_it": {"rev-vdW-DF2": {"lattice_longer_by_percent": 0.1, "bond_from_its_Hf_to_Mo_ang": 2.73}, "vdW-DF2": {"lattice_longer_by_percent": 2.7, "binding": "Its Hf is bonded to 4 Mo of the surface; 2 of its I are each bonded to 1 Mo of the surface; 2 of its I are each bonded to 3 Mo of the surface.", "bond_from_its_Hf_to_Mo_ang": 2.81}}, "orbital_levels_from_the_vacuum_eV": {"about": "An empty level within 1.2 eV of the vacuum is left out.", "r²SCAN+rVV10": {"free_adsorbate": {"highest_filled": -7.1, "lowest_empty": -3.16}}}, "notes_on_the_results": {"doubts": ["It counts as whole, but has 1 Hf–I bond stretched by over 18%, and so has gone part of the way to a reaction."]}, "runs_below": "They are those on the slab with its adsorbate, and any that ran out of memory. The references' had like inputs, and are left out with their warnings. The first steps were stopped after six on purpose, which the DFT code can call a failure.", "run_times": ["relaxations with a learned potential, and not DFT (69 atoms): 24 s on one shared H100.", "search for poses with the learned potential PET-MAD-S 1.6.0 and D3 (69 atoms): 470 s on 16 vCPUs (AMD EPYC).", "r²SCAN+rVV10 first steps from several poses in the DFT code, 3 runs (69 atoms): 449 to 1,892 s each on 8 vCPUs (AMD EPYC).", "r²SCAN+rVV10 relaxation, 2 runs (69 atoms): 183 to 409 s each on 8 vCPUs (AMD EPYC).", "r²SCAN+rVV10 forces at displaced structures, for vibrations, in the DFT code (69 atoms): 14,787 s on 8 vCPUs (AMD EPYC).", "run in the DFT code that needed more memory, 2 runs: 310 to 522 s each on 8 vCPUs (AMD EPYC).", "r²SCAN+rVV10 single point (69 atoms): 555 s on 16 vCPUs (AMD EPYC).", "r²SCAN+rVV10 single point, 3 runs (69 atoms): 486 to 504 s each on 8 vCPUs (AMD EPYC).", "rev-vdW-DF2 relaxation (69 atoms): 181 s on 8 vCPUs (AMD EPYC).", "rev-vdW-DF2 single point (69 atoms): 118 s on 8 vCPUs (AMD EPYC).", "vdW-DF2 relaxation (69 atoms): 613 s on 8 vCPUs (AMD EPYC).", "vdW-DF2 single point (69 atoms): 94 s on 16 vCPUs (AMD EPYC)."]}